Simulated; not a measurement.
{"formula": "Au", "space_group": "Fm-3m", "property": "relaxed structure and ground state", "method": {"name": "revPBE", "program": "dft", "in_general": "The crystal is relaxed with density functional theory in a plane-wave PAW code, using revPBE, a GGA functional, with spin. DFT starts from a learned potential's guess (PET-MAD or PET-OMat) where that lies near the starting structure, and from the starting structure too where the guess goes far. A few collinear magnetic orders are tried wherever a moment survives, and the relaxation keeps the starting symmetry unless such an order lowers it. All this is at 0 K, for perfectly ordered crystals, without zero-point energy, spin–orbit coupling, a Hubbard U or long-range dispersion forces."}, "structure": {"cell": {"a": 4.187}, "sites": [["Au", "4a", 0, 0, 0]], "relaxed_in": "revPBE", "starting_structure": "a measured one from the Crystallography Open Database", "before_relaxation": {"space_group": "Fm-3m", "cell": {"a": 4.072}, "sites": [["Au", "4a", 0, 0, 0]]}}, "values": {"volume_Å3_per_atom": 18.35, "density_g_per_cm3": 17.82, "formation_energy_eV_per_atom": 0.0, "band_gap_eV": 0.0, "magnetic_order": "none"}, "measured": ["Measured at 293 K: a = 4.072 Å (Suh et al., Journal of Materials Science, 1988; COD 9013035). The relaxed volume is 8.7% larger."], "notes_on_the_results": {"notes": ["Relaxed Au: space group Fm-3m, 1 atom in the primitive cell, 18.35 Å³ per atom, 17.82 g/cm³", "Neighbours: Au has 12 Au at 2.96 Å [cuboctahedron].", "Formation energy: 0.000 eV per atom, from fcc Au (space group Fm-3m).", "Magnetism: no moments. No lower state came from starting with parallel spins.", "Band gap (revPBE): none, so it is a metal. The density of states at the Fermi level, averaged over about 0.1 eV, is 0.29 per eV per atom."]}, "run_times": {"this_calculation": ["revPBE single point, 3 runs (1 atom): from 1 s (8×8×8 k-mesh, spin-polarised) to 2 s (14×14×14 k-mesh, spin-polarised, light settings) on 4 vCPUs (Intel Xeon), summing to 4 s.", "revPBE relaxation, 2 runs (1 atom): 3 s (17×17×17 k-mesh, 5 steps) and 5 s (22×22×22 k-mesh, 4 steps) on 4 vCPUs (Intel Xeon).", "revPBE single point with band energies (1 atom, 13×13×13 k-mesh, bands at 332 k-points): 1 s on 4 vCPUs (Intel Xeon).", "Together these used 52 vCPU-seconds."]}}